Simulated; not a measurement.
{"formula": "C10H10V", "space_group": "P2_1/c", "property": "orbital make-up of the electronic states", "method": {"name": "r²SCAN+rVV10, with Löwdin's projections of the states", "program": "our DFT code", "known_error": "In our tests on 61 crystals, our DFT code and VASP agreed within 0.05 eV on a centre and 1 point on a share nine times in ten, but another choice of orbitals often changes a share by 10 to 60% of itself, and typically moves a centre by 0.1 eV, or by 0.3 for an early metal's d and 0.7 for a metal's p."}, "notes": ["Our DFT code projects the states on free atoms' orbitals, made orthogonal by Löwdin's method, and our own script averages over energy, so counts and shares are approximate.", "A shell's centre is the mean energy of the middle 80% of its filled states, over all its element's atoms, and its marks are the means around their 10% and 90% points. Its count includes its share of the bonds, so a formally empty shell has one too.", "Energies are from the valence-band top, and states are counted down to −12 eV, or −17 for V 3d and C 2p. A shell may have gaps between its marks, so its centre is a mean and needn't be a level. Weight in a distant band can pull a mark far out, and the centre too.", "The shares of the highest filled and the lowest empty state are means over any states that are degenerate with them. Those within 0.3 eV can differ, since a flatter band nearby can outweigh that state.", "The rest of the states lies in shells that aren't named, such as most elements' outer s, or in no orbital, as between the atoms. Most metals' empty p shells aren't projected on, so their neighbours' counts and shares take in part of that weight.", "The remaining notes are on the crystal's structure and ground state.", "Without a U, the gap in r²SCAN+rVV10 of a compound with moments on an open d shell can be several times too narrow.", "r²SCAN+rVV10 can choose the wrong magnetic order, or give one to a crystal that really has none."], "values": {"filled_shells": {"V 3d": {"electrons_per_atom": 3.7, "centre_eV": -0.71, "lower_mark_eV": -4.4, "upper_mark_eV": 0.0}, "C 2p": {"electrons_per_atom": 3.1, "centre_eV": -5.88, "lower_mark_eV": -11.1, "upper_mark_eV": -2.1}, "H 1s": {"electrons_per_atom": 0.7, "centre_eV": -7.35, "lower_mark_eV": -9.9, "upper_mark_eV": -5.2}}, "shares_within_0.3_eV_of_the_valence_band_top_percent": {"V 3d": 86, "C 2p": 11, "H 1s": 1, "the rest": 3}, "shares_within_0.3_eV_of_the_conduction_band_bottom_percent": {"V 3d": 54, "C 2p": 40, "H 1s": 1, "the rest": 5}, "shares_of_the_highest_filled_state_percent": {"V 3d": 87, "C 2p": 12, "the rest": 1}, "shares_of_the_lowest_empty_state_percent": {"V 3d": 50, "C 2p": 41, "H 1s": 2, "the rest": 7}}, "structure": {"cell": {"a": 5.545, "b": 8.274, "c": 9.905, "beta": 120.5}, "sites": [["V", "2a", 0, 0, 0], ["C", "4e", 0.0682, 0.1956, 0.1758], ["C", "4e", 0.1094, 0.2365, 0.5572], ["C", "4e", 0.2749, 0.0744, 0.2544], ["C", "4e", 0.3422, 0.1844, 0.063], ["C", "4e", 0.4441, 0.0675, 0.1847], ["H", "4e", -0.018, 0.1436, 0.4749], ["H", "4e", 0.0917, 0.7297, 0.298], ["H", "4e", 0.2984, -0.0004, 0.3499], ["H", "4e", 0.4238, 0.207, 0.9863], ["H", "4e", 0.3834, 0.0147, 0.783]], "relaxed_in": "r²SCAN+rVV10", "starting_structure": "a measured one from the Crystallography Open Database"}, "ground_state": {"method": "r²SCAN+rVV10", "program": "our DFT code", "energy_above_hull_meV_per_atom": 197, "magnetic_order": "antiferromagnetic"}, "notes_on_the_results": {"notes": ["The remaining notes are on the crystal's structure and ground state.", "Its volume ends 6% smaller than in the measured structure from which it began. The calculation leaves out thermal and zero-point expansion."]}, "run_times": {"this_property": ["Our DFT code, r²SCAN+rVV10 single point with density of states (84 atoms, 3×3×3 k-mesh, 252-point k-mesh for the density of states, spin-polarised): 9.7 min on 16 vCPUs (Intel Xeon)."]}}